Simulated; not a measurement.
{"formula": "Na3Cr2MoO6", "space_group": "C2/m", "property": "orbital make-up of the electronic states", "method": {"name": "r²SCAN+U (U = 1 eV on Cr and 2.7 eV on Mo), with Löwdin's projections of the states", "program": "our DFT code", "known_error": "In our tests on eleven compounds of Cr to Ni, VASP's U, which acts on other orbitals than our DFT code's, gave the d states 1 to 9 points more of the valence edge, in one made the lowest empty state another band's, and moved the d states' centre up by up to 0.4 eV and the anion's p down by up to 0.6 in the five where those were compared, while another choice of orbitals often changes a share by 10 to 60% of itself."}, "notes": ["Our DFT code projects the states on free atoms' orbitals, made orthogonal by Löwdin's method, and our own script averages over energy, so counts and shares are approximate.", "A shell's centre is the mean energy of the middle 80% of its filled states, over all its element's atoms, and its marks are the means around their 10% and 90% points. Its count includes its share of the bonds, so a formally empty shell has one too.", "What a shell has below the lowest energy that is counted, as in the 2s bands of N, O and F, is left out, so its count can be short.", "Energies are from the valence-band top, and states are counted down to −12 eV. A shell may have gaps between its marks, so its centre is a mean and needn't be a level. Weight in a distant band can pull a mark far out, and the centre too.", "The U lowers the filled states of the shell that it acts on and raises the empty ones, so these figures depend on its size.", "The shares of the highest filled and the lowest empty state are means over any states that are degenerate with them. Those within 0.3 eV can differ, since a flatter band nearby can outweigh that state.", "The rest of the states lies in shells that aren't named, such as most elements' outer s, or in no orbital, as between the atoms. Most metals' empty p shells aren't projected on, so their neighbours' counts and shares take in part of that weight.", "The remaining notes are on the crystal's structure and ground state.", "The gap in r²SCAN+U may be too narrow, but a U on Mo or W can also open a gap in a crystal that is really a metal.", "r²SCAN+U can choose the wrong magnetic order, or give one to a crystal that really has none."], "caution": "The crystal's structure or ground state is in some doubt; see the notes after the results.", "structure": {"cell": {"a": 5.265, "b": 9.122, "c": 5.616, "beta": 108.25}, "sites": [["Na", "2a", 0, 0, 0], ["Na", "4g", 0, 0.3336, 0], ["Cr", "4h", 0, 0.1668, 0.5], ["Mo", "2d", 0, 0.5, 0.5], ["O", "4i", 0.2181, 0, 0.7038], ["O", "8j", 0.2426, 0.325, 0.7028]], "relaxed_in": "r²SCAN+U (U = 1 eV on Cr and 2.7 eV on Mo)", "starting_structure": "a calculated one from the Alexandria database"}, "values": {"filled_shells": {"Cr 3d": {"electrons_per_atom": 4.1, "centre_eV": -2.51, "lower_mark_eV": -5.4, "upper_mark_eV": -0.6}, "Mo 4d": {"electrons_per_atom": 4.1, "centre_eV": -2.71, "lower_mark_eV": -5.8, "upper_mark_eV": -0.2}, "O 2p": {"electrons_per_atom": 5.1, "centre_eV": -3.66, "lower_mark_eV": -5.4, "upper_mark_eV": -1.6}}, "shares_within_0.3_eV_of_the_valence_band_top_percent": {"Mo 4d": 57, "O 2p": 37, "Cr 3d": 4, "the rest": 3}, "shares_within_0.3_eV_of_the_conduction_band_bottom_percent": {"Cr 3d": 67, "O 2p": 15, "Mo 4d": 4, "the rest": 15}, "shares_of_the_highest_filled_state_percent": {"Mo 4d": 52, "O 2p": 45, "Cr 3d": 1, "the rest": 2}, "shares_of_the_lowest_empty_state_percent": {"Cr 3d": 70, "O 2p": 10, "Mo 4d": 3, "the rest": 17}, "other_spins_edge_below_the_valence_band_top_eV": 0.42, "other_spins_edge_above_the_conduction_band_bottom_eV": 0.85, "top_and_bottom_have_opposite_spins": true}, "ground_state": {"method": "r²SCAN+U", "program": "our DFT code", "energy_above_hull_meV_per_atom": 5, "magnetic_order": "ferrimagnetic", "kind_of_order_is_decided_in_this_method": false}, "notes_on_the_results": {"notes": ["The remaining notes are on the crystal's structure and ground state.", "The magnetic order is undecided, since the lowest states are too close to rank with confidence.", "The gap depends on the order: in r²SCAN+U and on the same k-points, another state, with opposed spins and no net moment, has a gap that is 0.18 eV wider."]}, "run_times": {"this_property": ["Our DFT code, r²SCAN+U single point with density of states (12 atoms, 180 k-points, 1,859-point k-mesh for the density of states, spin-polarised): 27 s on 16 vCPUs (AMD EPYC)."]}}